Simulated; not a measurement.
{"case": "Sc in place of Al, Ga or In at the interface of In₀.₅Al₀.₅As on In₀.₅Ga₀.₅As(001)", "method": "The results below are calculated by density functional theory, and not measured. Each follows the name of its functional. The learned potential PET-MAD relaxed 143 starting structures. From its lowest and displacements of the best, r²SCAN in our DFT code (PAW, 500 eV, Gaussian smearing of 0.1 eV) relaxed 23 to 0.02 eV/Å on a shifted 3×3 k-mesh, and gave the listed sites' values on 7×7. The cell keeps the clean superlattice's size. HSE06, also in our DFT code, ran on the whole cell at r²SCAN's structures. Its value is its difference from r²SCAN on 2×2, added to r²SCAN's. Taking that on 2×2 with another shift instead moves the energies and shifts that are given by up to 0.01 eV. Band edges are the bulk crystal's in the same functional, placed in the cell by the potential at its atoms. For the lower density, only each region's lowest site, and any undistorted rival of a distorted one, were relaxed again by r²SCAN in a wider cell, with spin where they had it and values on 4×4. The meshes leave a change of under about 0.03 eV between the densities unresolved. A site has spin only where a moment is given. Nothing has spin–orbit coupling.", "check_against_measurements": "Eight partition energies, of B, P and As between Si or Ge and SiGe and of Be and Zn at junctions on GaAs and InP, were compared with values worked out from measured concentrations, after scaling to the measured alloy where that differed. r²SCAN had the preferred side right in all eight and missed them by 0.05 eV (root mean square), and HSE06 by 0.07 eV, against 0.12 eV for guessing no preference. Arsenic was tested only against Ge, and the values on Si are means over two ordered alloys, of which that with 25% Ge gave P no preference. No measurement tested the segregation energies to the interface itself, the shifts, the offsets, any interstitial, any other dopant or host, or any other sort of junction.", "numerical_checks": "In 13 cases at such junctions, r²SCAN single points in VASP came within 0.02 eV of our DFT code's for one segregation energy each and any shift, and a finer k-mesh moved those by up to 0.02 eV. A longer search found no lower site for that energy. In eight more, with Li, Na, Cu, Br, Tl, Pb, Sc and Cd, r²SCAN in VASP came within 0.03 eV.", "limits": "This is one ordered interface at 0 K, with one dopant atom in each cell. It has no steps, dislocations, vacancies, clusters or second phases, which can dominate a real sample, and nothing tests whether so much of the dopant would dissolve.", "interface": "Calculated figures here are r²SCAN's, unless another method is named. The cell is a coherent (001) superlattice of 29 Å of In₀.₅Ga₀.₅As and 29 Å of In₀.₅Al₀.₅As, in the zinc-blende structure, at r²SCAN's lattice constant of In₀.₅Ga₀.₅As (a = 5.890 Å). The In₀.₅Al₀.₅As is stretched by 0.1% in the plane. The In₀.₅Ga₀.₅As is an ordered stand-in for the random alloy, in which every As has two In and two Ga neighbours. Its cations have the CuAu order, along an axis in the interface's plane. The In₀.₅Al₀.₅As is an ordered stand-in for the random alloy, in which every As has two In and two Al neighbours. Its cations have the CuAu order, along an axis in the interface's plane. The two crystals share a plane of As at each interface, which is counted with the crystal below it. The atoms and the period were relaxed in r²SCAN from the ideal lattice's sites. No intermixed or stepped interface was tried, and there are no dislocations.", "definitions": "The segregation energy is that of the cell with Sc on the lowest site found at the interface, less that with it on the lowest found in one side's interior, both in place of Al, Ga or In. It is negative where the dopant prefers the interface, which reaches from about 4.6 Å under the boundary to 3.7 Å over it. The boundary is the height at which In₀.₅Ga₀.₅As, below, meets In₀.₅Al₀.₅As. The energies in sites count from that lowest site at the interface. Every cell is neutral and has one dopant, so in an interior too the dopants form a sheet. Its carriers can pass to the other side, 1 to 2 nm away, so that reference isn't a bulk crystal's at a set Fermi level. The shift is the rise that the dopant gives to the bands of In₀.₅Al₀.₅As against those of In₀.₅Ga₀.₅As, from the electrostatic potential at each side's deep atoms, followed along its slope to the boundary. Only one of the cell's two interfaces is doped. An offset is the edge of In₀.₅Al₀.₅As less that of In₀.₅Ga₀.₅As. Sites that replace different atoms are compared at the chemical potentials that the crystals InAs, GaAs and AlAs set. It wasn't tried in place of As or as an interstitial, where it may lie lower.", "dopant_density_in_1e14_per_cm2": 1.44, "segregation_energy_eV": {"from the interior of In₀.₅Ga₀.₅As": {"r2SCAN": -0.02, "HSE06": -0.02}, "from the interior of In₀.₅Al₀.₅As": {"r2SCAN": -0.03, "HSE06": -0.02}}, "band_offset_shift_eV": {"r2SCAN": 0.02, "HSE06": 0.02}, "lowest_site_at_the_interface": {"relaxed_in": "r2SCAN", "place": "the second atomic layer of In₀.₅Ga₀.₅As", "sort": "in place of Ga", "height_over_the_boundary_A": -1.5, "neighbours": "4 As at 2.61 to 2.62 Å", "replaces_atom": 75}, "partition_energy_eV": {"inside In₀.₅Al₀.₅As less inside In₀.₅Ga₀.₅As": {"r2SCAN": 0.01, "HSE06": 0.0}}, "band_offsets_eV": {"r2SCAN": {"clean": {"valence": -0.21, "conduction": 0.67}, "doped": {"valence": -0.19, "conduction": 0.69}}, "HSE06": {"clean": {"valence": -0.21, "conduction": 0.61}, "doped": {"valence": -0.19, "conduction": 0.63}}}, "at_a_lower_density_in_r2SCAN": {"dopant_density_in_1e14_per_cm2": 0.72, "segregation_energy_eV": {"from the interior of In₀.₅Ga₀.₅As": -0.02, "from the interior of In₀.₅Al₀.₅As": -0.03}, "band_offset_shift_eV": 0.01, "neighbours_at_the_interface": "4 As at 2.62 Å"}, "sites": [{"relaxed_in": "r2SCAN", "place": "the interior of In₀.₅Ga₀.₅As", "sort": "in place of Ga", "height_over_the_boundary_A": -16.2, "neighbours": "4 As at 2.61 to 2.62 Å", "replaces_atom": 35, "counts_as_the_interface": false, "energy_eV": {"r2SCAN": 0.02, "HSE06": 0.02}}, {"relaxed_in": "r2SCAN", "place": "the eighth atomic layer of In₀.₅Ga₀.₅As", "sort": "in place of Ga", "height_over_the_boundary_A": -10.3, "neighbours": "4 As at 2.61 to 2.62 Å", "replaces_atom": 51, "counts_as_the_interface": false, "energy_eV": {"r2SCAN": 0.02}}, {"relaxed_in": "r2SCAN", "place": "the fourth atomic layer of In₀.₅Ga₀.₅As", "sort": "in place of Ga", "height_over_the_boundary_A": -4.4, "neighbours": "4 As at 2.61 Å", "replaces_atom": 67, "counts_as_the_interface": true, "energy_eV": {"r2SCAN": 0.03, "HSE06": 0.03}, "band_offset_shift_eV": {"r2SCAN": 0.0, "HSE06": 0.0}}, {"relaxed_in": "r2SCAN", "place": "the second atomic layer of In₀.₅Ga₀.₅As", "sort": "in place of Ga", "height_over_the_boundary_A": -1.5, "neighbours": "4 As at 2.61 to 2.62 Å", "replaces_atom": 75, "counts_as_the_interface": true, "energy_eV": {"r2SCAN": 0.0, "HSE06": 0.0}, "band_offset_shift_eV": {"r2SCAN": 0.02, "HSE06": 0.02}}, {"relaxed_in": "r2SCAN", "place": "the first atomic layer of In₀.₅Al₀.₅As", "sort": "in place of Al", "height_over_the_boundary_A": 1.5, "neighbours": "4 As at 2.61 to 2.62 Å", "replaces_atom": 83, "counts_as_the_interface": true, "energy_eV": {"r2SCAN": 0.04}, "band_offset_shift_eV": {"r2SCAN": 0.02}}, {"relaxed_in": "r2SCAN", "place": "the first atomic layer of In₀.₅Al₀.₅As", "sort": "in place of In", "height_over_the_boundary_A": 1.5, "neighbours": "4 As at 2.61 Å", "replaces_atom": 81, "counts_as_the_interface": true, "energy_eV": {"r2SCAN": 0.13}, "band_offset_shift_eV": {"r2SCAN": 0.02}}, {"relaxed_in": "r2SCAN", "place": "the interior of In₀.₅Al₀.₅As", "sort": "in place of Al", "height_over_the_boundary_A": 13.2, "neighbours": "4 As at 2.61 Å", "replaces_atom": 115, "counts_as_the_interface": false, "energy_eV": {"r2SCAN": 0.03, "HSE06": 0.02}}, {"relaxed_in": "r2SCAN", "place": "the interior of In₀.₅Al₀.₅As", "sort": "in place of In", "height_over_the_boundary_A": 13.2, "neighbours": "4 As at 2.61 Å", "replaces_atom": 113, "counts_as_the_interface": false, "energy_eV": {"r2SCAN": 0.12}}], "change_in_an_electrons_potential_energy": {"about": "In r²SCAN, with the dopant on that lowest site: the median over the other atoms in slices of 4 Å, against the deep atoms of In₀.₅Ga₀.₅As.", "height_over_the_boundary_A": [-26, -22, -18, -14, -10, -6, -2, 1, 6, 10, 14, 18, 22, 26, 29], "eV": [0.0, 0.0, 0.0, 0.0, 0.0, -0.01, -0.02, 0.01, 0.01, 0.01, 0.01, 0.01, 0.01, 0.0, 0.0]}, "structures": {"about": "Cartesian positions in Å, both relaxed in r²SCAN. The doped one has the lowest site at the interface, and began from PET-MAD's relaxed structure. Atoms count from 1.", "cell": [[8.3297, 0.0, 0.0], [0.0, 8.3297, 0.0], [0.0, 0.0, 58.8056]], "boundary_z": 28.64, "clean": ["In -0.001 0.000 0.704", "In 4.164 4.165 0.704", "Ga 4.164 0.000 0.711", "Ga -0.001 4.165 0.711", "As 2.163 -0.084 2.178", "As 6.328 4.081 2.178", "As 6.165 0.085 2.178", "As 2.000 4.249 2.178", "In 2.082 2.082 3.646", "In 6.247 6.247 3.646", "Ga 2.082 6.247 3.648", "Ga 6.247 2.082 3.648", "As 4.247 1.999 5.118", "As 0.082 6.164 5.118", "As 4.082 6.330 5.118", "As -0.083 2.166 5.118", "In -0.001 0.000 6.588", "In 4.164 4.165 6.588", "Ga 4.164 0.000 6.588", "Ga -0.001 4.165 6.588", "As 2.165 -0.083 8.059", "As 6.330 4.082 8.059", "As 6.164 0.083 8.059", "As 1.999 4.248 8.059", "In 2.082 2.082 9.529", "In 6.247 6.247 9.529", "Ga 2.082 6.247 9.529", "Ga 6.247 2.082 9.529", "As 4.247 1.999 11.000", "As 0.082 6.164 11.000", "As 4.081 6.330 11.000", "As -0.084 2.165 11.000", "In 0.000 0.000 12.470", "In 4.164 4.165 12.470", "Ga 4.164 0.000 12.470", "Ga -0.001 4.165 12.470", "As 2.165 -0.083 13.941", "As 6.330 4.082 13.941", "As 6.164 0.083 13.941", "As 1.999 4.248 13.941", "In 2.082 2.082 15.411", "In 6.247 6.247 15.411", "Ga 2.082 6.247 15.411", "Ga 6.247 2.082 15.411", "As 4.247 1.999 16.882", "As 0.082 6.164 16.882", "As 4.081 6.330 16.882", "As -0.084 2.165 16.882", "In -0.001 0.000 18.353", "In 4.164 4.165 18.353", "Ga 4.164 0.000 18.352", "Ga -0.001 4.165 18.352", "As 2.165 -0.083 19.823", "As 6.330 4.082 19.823", "As 6.164 0.083 19.823", "As 1.999 4.248 19.823", "In 2.082 2.083 21.294", "In 6.247 6.247 21.294", "Ga 2.082 6.247 21.293", "Ga 6.247 2.082 21.293", "As 4.248 2.000 22.764", "As 0.083 6.165 22.764", "As 4.081 6.330 22.764", "As -0.084 2.165 22.764", "In -0.001 0.000 24.235", "In 4.164 4.165 24.235", "Ga 4.164 0.000 24.233", "Ga -0.001 4.165 24.233", "As 2.166 -0.081 25.704", "As 6.331 4.083 25.704", "As 6.162 0.082 25.704", "As 1.997 4.246 25.704", "In 2.082 2.083 27.178", "In 6.247 6.247 27.178", "Ga 2.082 6.247 27.171", "Ga 6.247 2.082 27.170", "As 4.251 1.997 28.646", "As 0.086 6.162 28.646", "As 4.077 6.333 28.646", "As -0.088 2.168 28.646", "In -0.001 0.000 30.116", "In 4.164 4.165 30.116", "Al 4.164 0.000 30.113", "Al -0.001 4.165 30.113", "As 2.172 -0.088 31.584", "As 6.337 4.077 31.584", "As 6.156 0.088 31.584", "As 1.992 4.253 31.585", "In 2.082 2.082 33.056", "In 6.247 6.247 33.056", "Al 2.082 6.247 33.054", "Al 6.247 2.082 33.054", "As 4.254 1.994 34.525", "As 0.089 6.158 34.525", "As 4.074 6.337 34.525", "As -0.091 2.172 34.525", "In -0.001 0.000 35.995", "In 4.164 4.165 35.995", "Al 4.164 0.000 35.994", "Al -0.001 4.165 35.994", "As 2.171 -0.089 37.464", "As 6.336 4.076 37.464", "As 6.157 0.089 37.465", "As 1.992 4.254 37.465", "In 2.082 2.083 38.934", "In 6.247 6.247 38.934", "Al 2.082 6.248 38.934", "Al 6.247 2.083 38.934", "As 4.254 1.994 40.404", "As 0.089 6.158 40.404", "As 4.075 6.337 40.404", "As -0.090 2.172 40.404", "In -0.001 0.000 41.874", "In 4.164 4.165 41.874", "Al 4.164 0.000 41.874", "Al -0.001 4.165 41.874", "As 2.171 -0.089 43.344", "As 6.336 4.076 43.344", "As 6.157 0.090 43.344", "As 1.993 4.254 43.344", "In 2.082 2.083 44.813", "In 6.247 6.248 44.813", "Al 2.082 6.248 44.814", "Al 6.247 2.083 44.814", "As 4.253 1.993 46.283", "As 0.089 6.158 46.283", "As 4.075 6.337 46.283", "As -0.090 2.172 46.283", "In -0.001 0.000 47.753", "In 4.164 4.165 47.753", "Al 4.164 0.000 47.753", "Al -0.001 4.165 47.753", "As 2.171 -0.089 49.223", "As 6.336 4.076 49.223", "As 6.158 0.090 49.223", "As 1.993 4.255 49.223", "In 2.082 2.083 50.692", "In 6.247 6.248 50.692", "Al 2.082 6.248 50.693", "Al 6.247 2.083 50.693", "As 4.253 1.993 52.163", "As 0.088 6.158 52.163", "As 4.075 6.337 52.163", "As -0.090 2.172 52.163", "In -0.001 0.000 53.631", "In 4.164 4.165 53.631", "Al 4.164 0.000 53.634", "Al -0.001 4.165 53.634", "As 2.170 -0.090 55.103", "As 6.334 4.075 55.103", "As 6.159 0.090 55.103", "As 1.994 4.255 55.103", "In 2.082 2.083 56.571", "In 6.247 6.248 56.571", "Al 2.082 6.248 56.575", "Al 6.247 2.083 56.575", "As 4.250 1.996 58.042", "As 0.085 6.160 58.042", "As 4.079 6.334 58.042", "As -0.086 2.170 58.042"], "doped": ["In 0.014 0.012 0.718", "In 4.179 4.177 0.718", "Ga 4.179 0.012 0.726", "Ga 0.014 4.177 0.726", "As 2.178 -0.073 2.189", "As 6.343 4.092 2.189", "As 6.180 0.097 2.189", "As 2.015 4.261 2.189", "In 2.097 2.094 3.654", "In 6.262 6.259 3.655", "Ga 2.096 6.259 3.656", "Ga 6.261 2.094 3.657", "As 4.262 2.011 5.123", "As 0.097 6.176 5.123", "As 4.096 6.343 5.123", "As -0.068 2.178 5.123", "In 0.015 0.012 6.590", "In 4.179 4.177 6.590", "Ga 4.179 0.012 6.590", "Ga 0.014 4.177 6.590", "As 2.180 -0.072 8.058", "As 6.345 4.094 8.057", "As 6.178 0.095 8.056", "As 2.014 4.260 8.058", "In 2.096 2.094 9.525", "In 6.261 6.259 9.524", "Ga 2.096 6.259 9.526", "Ga 6.261 2.094 9.523", "As 4.263 2.011 10.991", "As 0.096 6.176 10.993", "As 4.096 6.342 10.993", "As -0.070 2.177 10.991", "In 0.011 0.012 12.459", "In 4.179 4.175 12.459", "Ga 4.179 0.013 12.459", "Ga 0.011 4.175 12.459", "As 2.179 -0.070 13.923", "As 6.343 4.092 13.929", "As 6.177 0.096 13.929", "As 2.012 4.257 13.923", "In 2.094 2.094 15.394", "In 6.259 6.259 15.396", "Ga 2.094 6.258 15.385", "Ga 6.258 2.094 15.399", "As 4.256 2.010 16.866", "As 0.100 6.177 16.856", "As 4.087 6.339 16.856", "As -0.069 2.177 16.865", "In 0.016 0.007 18.329", "In 4.168 4.179 18.330", "Ga 4.168 0.004 18.326", "Ga 0.016 4.182 18.326", "As 2.175 -0.077 19.808", "As 6.343 4.107 19.782", "As 6.171 0.077 19.781", "As 2.008 4.261 19.808", "In 2.091 2.092 21.274", "In 6.257 6.258 21.277", "Ga 2.091 6.257 21.285", "Ga 6.256 2.092 21.213", "As 4.288 2.030 22.698", "As 0.086 6.169 22.755", "As 4.096 6.347 22.754", "As -0.106 2.153 22.700", "In 0.012 0.023 24.213", "In 4.178 4.163 24.209", "Ga 4.224 0.056 24.177", "Ga -0.036 4.129 24.178", "As 2.225 0.001 25.610", "As 6.326 4.092 25.714", "As 6.188 0.091 25.714", "As 1.964 4.183 25.606", "In 2.092 2.094 27.175", "In 6.253 6.256 27.213", "Sc 2.086 6.256 27.195", "Ga 6.260 2.092 27.193", "As 4.259 2.018 28.672", "As 0.014 6.141 28.783", "As 4.161 6.382 28.781", "As -0.073 2.170 28.676", "In -0.003 0.022 30.189", "In 4.189 4.168 30.183", "Al 4.217 0.050 30.201", "Al -0.030 4.144 30.202", "As 2.191 -0.071 31.635", "As 6.331 4.059 31.687", "As 6.182 0.132 31.688", "As 1.998 4.259 31.634", "In 2.095 2.095 33.115", "In 6.260 6.259 33.113", "Al 2.097 6.258 33.104", "Al 6.256 2.096 33.172", "As 4.250 2.003 34.609", "As 0.106 6.171 34.579", "As 4.086 6.348 34.581", "As -0.063 2.187 34.605", "In 0.017 0.007 36.057", "In 4.173 4.184 36.060", "Al 4.172 0.004 36.062", "Al 0.018 4.184 36.060", "As 2.183 -0.082 37.531", "As 6.350 4.091 37.522", "As 6.171 0.099 37.521", "As 2.006 4.272 37.531", "In 2.095 2.095 38.990", "In 6.259 6.259 38.992", "Al 2.094 6.260 39.001", "Al 6.260 2.095 38.987", "As 4.268 2.005 40.456", "As 0.099 6.170 40.463", "As 4.090 6.349 40.462", "As -0.078 2.184 40.456", "In 0.011 0.014 41.926", "In 4.178 4.176 41.926", "Al 4.178 0.014 41.926", "Al 0.011 4.176 41.926", "As 2.184 -0.076 43.392", "As 6.348 4.087 43.394", "As 6.170 0.103 43.394", "As 2.005 4.266 43.392", "In 2.095 2.095 44.860", "In 6.259 6.260 44.859", "Al 2.094 6.260 44.858", "Al 6.259 2.095 44.861", "As 4.266 2.005 46.327", "As 0.102 6.170 46.326", "As 4.088 6.349 46.326", "As -0.077 2.184 46.327", "In 0.012 0.012 47.792", "In 4.177 4.178 47.793", "Al 4.177 0.012 47.793", "Al 0.012 4.177 47.793", "As 2.184 -0.077 49.260", "As 6.349 4.088 49.260", "As 6.171 0.102 49.259", "As 2.006 4.267 49.260", "In 2.095 2.095 50.726", "In 6.260 6.260 50.726", "Al 2.095 6.260 50.727", "Al 6.260 2.095 50.726", "As 4.267 2.005 52.193", "As 0.102 6.170 52.193", "As 4.089 6.350 52.193", "As -0.076 2.185 52.193", "In 0.013 0.012 53.658", "In 4.178 4.177 53.658", "Al 4.178 0.012 53.661", "Al 0.013 4.177 53.661", "As 2.183 -0.078 55.127", "As 6.348 4.087 55.127", "As 6.173 0.102 55.127", "As 2.008 4.267 55.127", "In 2.096 2.095 56.592", "In 6.261 6.260 56.592", "Al 2.096 6.260 56.596", "Al 6.261 2.095 56.596", "As 4.264 2.007 58.059", "As 0.099 6.172 58.059", "As 4.093 6.347 58.059", "As -0.072 2.182 58.059"]}, "run_times": ["r²SCAN relaxation in our DFT code, 24 runs (160 atoms): 237 to 636 s each on 16 vCPUs (AMD EPYC).", "search of the dopant's sites with the learned potential PET-MAD (160 atoms): 223 s on 16 vCPUs (Intel Xeon).", "r²SCAN single point in our DFT code, 13 runs (2 to 160 atoms): 6 to 128 s each on 16 vCPUs (AMD EPYC, Intel Xeon).", "r²SCAN single point in our DFT code, 9 runs (160 atoms): 340 to 406 s each on 32 vCPUs (AMD EPYC).", "HSE06 single point in our DFT code, 10 runs (160 atoms): 144 to 209 s each on 32 vCPUs (AMD EPYC).", "HSE06 single point in our DFT code, 2 runs (2 atoms): 10 to 11 s each on 16 vCPUs (AMD EPYC).", "r²SCAN relaxation in our DFT code, 4 runs (320 atoms): 137 to 486 s each on 32 vCPUs (AMD EPYC).", "r²SCAN single point in our DFT code, 4 runs (320 atoms): 244 to 744 s each on 60 vCPUs (Intel Xeon).", "r²SCAN band edges of a bulk crystal in our DFT code, 4 runs (8 atoms): 7 to 19 s each on 16 vCPUs (AMD EPYC).", "HSE06 band edges of a bulk crystal in our DFT code, 2 runs (8 atoms): 29 to 33 s each on 16 vCPUs (AMD EPYC)."]}